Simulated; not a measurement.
{"formula": "Cs2GeCl6", "space_group": "Fm-3m", "property": "spin–orbit splittings at the band edges", "method": {"name": "r²SCAN with spin–orbit coupling", "program": "dft", "known_error": "In our tests on 11 semiconductors with no atom heavier than tellurium, r²SCAN's split-off energies were typically 5% under the measured ones (in Carrier and Wei, arXiv:cond-mat/0403409), while its gaps are usually too narrow, and its spin splittings have had only one test against measurement (Sakano et al., arXiv:1205.3005)."}, "notes": ["The bands, and so the gap, were made self-consistent with spin–orbit coupling, with no atom moved.", "The crystal has an inversion, which with time reversal keeps every level twofold, so no band's spins are split.", "The remaining notes are on the crystal's structure and ground state.", "The gap of a halide in r²SCAN+rVV10 is typically 25 to 35% too narrow, by our tests."], "structure": {"cell": {"a": 10.147}, "sites": [["Cs", "8c", 0.25, 0.25, 0.25], ["Ge", "4a", 0, 0, 0], ["Cl", "24e", 0.2281, 0, 0]], "relaxed_in": "r²SCAN+rVV10", "starting_structure": "a measured one from the Crystallography Open Database"}, "values": {"r²SCAN_gap_without_the_coupling_eV": 2.55, "r²SCAN_gap_with_the_coupling_eV": 2.53, "valence_top_at": "Γ", "conduction_bottom_at": "Γ", "valence_split_off_energy_eV": 0.069, "valence_spin_splitting_meV": 0, "valence_spin_splitting_coefficient_α_eV_Å": 0, "conduction_spin_splitting_meV": 0, "conduction_spin_splitting_coefficient_α_eV_Å": 0}, "ground_state": {"method": "r²SCAN+rVV10", "program": "dft", "energy_above_hull_meV_per_atom": 0, "magnetic_order": "none"}, "notes_on_the_results": {"notes": ["Without the coupling, the valence edge at Γ is a threefold level. With it, the edge there is fourfold, counting spins, and a twofold level lies 69 meV lower, which is the split-off energy.", "Without the coupling, the conduction edge isn't a threefold level that lies clear of the other bands, so it gets no split-off energy."]}, "run_times": {"this_property": ["r²SCAN single point, 2 runs (9 atoms): 6 s (4×4×4 k-mesh) and 7 s (6×6×6 k-mesh) on 4 vCPUs (AMD EPYC).", "r²SCAN single point with band energies, 2 runs (9 atoms, 4×4×4 k-mesh): 6 s (bands at 20 k-points) and 6 s (bands at 2 k-points) on 4 vCPUs (AMD EPYC).", "r²SCAN+SOC single point with band energies (9 atoms, 4×4×4 k-mesh, with a search for the band edges over many further k-points): 7 s on 16 vCPUs (AMD EPYC).", "Together these used 3.5 vCPU-minutes."]}}